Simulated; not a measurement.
{"subject": "Segregation of Sn to the coincidence interface of Ru(0001) with Si-terminated 3C-SiC(111)", "series": ["Guests at the coincidence interface of Ru(0001) with Si-terminated 3C-SiC(111), in which the guest changes", "Sn at the interfaces of Ru (hcp), in which the other material or the faces that meet changes"], "method": "Plane-wave PAW r²SCAN, at a cutoff of 450 eV, with no spin–orbit coupling, zero-point energy or entropy. The periodic cell has 156 sites and one guest for every 0.76 nm² of the interface, 9.4 Å from its images. Its size is fixed, and its second interface, whose atoms are held, is 14.8 Å away across the Ru. The learned potential PET-MAD proposed forms at the interface from 19 starts. r²SCAN relaxed 4 of those forms, mostly the likeliest to be lowest. The perfect crystal, in a cell of 96 sites, was searched likewise. The starts had the guest both on sites and in holes, and an atom that it replaces goes to the perfect crystal. A guest beside a vacancy wasn't tried, and a large one may lie lower there. Nor was it tried on the sites of the SiC or inside that, where it may lie lower. Relaxations ran to 0.015 eV/Å, looser than the program's default, on 6 k-points with a Gaussian smearing of 0.25 eV. Each energy is a single point on 31 k-points, at a smearing of 0.15 eV, with a search for lower electronic states, extrapolated to no smearing. In those the program solves a few k-points and interpolates to the rest, which isn't its default, and the search's trials take a coarser mesh. The other cells' meshes are about as dense. The other methods are such single points on r²SCAN's lowest structures, scaled to their own volume of Ru: PBEsol (390 eV, lengths × 0.9954) and RPBE (390 eV, lengths × 1.0116). Neighbours are an element's atoms up to 1.25 times as far as its nearest. A segregation energy is a form's energy less that of the guest's lowest form in the perfect crystal, so a negative one means that the interface binds it. Whether the guest would dissolve or precipitate isn't tested.", "known_errors": "In our tests on 6 cases at interfaces, twice the area moved the lowest segregation energy by 0.04 eV on average (8% of the mean size, and at most 0.11 eV), and the change in the work of separation by 0.07 eV on average (8% of the mean size, and at most 0.18 eV). Harder searches on other potentials found a form over 0.05 eV lower, in the bulk or at the interface, in none of 20 random cases, and on the faces in 4 of 20. None of those tests had a compound wire or SiO2. ", "lab_check": "Too few measurements could be compared to pass or fail our segregation energies at interfaces. Against the only one, a loosely measured enthalpy at Al's interface with Al₂O₃, r²SCAN bound the guest too weakly, by 57% of the measured size.", "clean_interface": {"method": "r²SCAN", "surface_cells_of_wire_and_partner": [4, 3], "angle_between_their_shortest_lattice_vectors_deg": 30.0, "wire_strain_percent": 0, "partner_principal_strains_percent": [1.4, 1.4], "wire_thickness_A": 14.8, "partner_thickness_A": 10.3, "wire_atoms_in_a_full_layer": 12, "wire_atoms_added_at_the_interface": 0, "wires_outer_layers": [{"atoms": 12, "spacing_from_the_partners_first_layer_A": 2.27}], "pairs_across_the_interface": {"Ru-C": {"shortest_A": 2.71}, "Ru-Si": {"shortest_A": 2.44, "within_3.08_A": {"pairs_per_nm2": 23.7, "mean_A": 2.65}}}, "work_of_separation_J_m2": 4.11, "work_of_parting_one_layer_within_the_wire_J_m2": 5.15, "found_by": "learned potentials' searches over translations and the number of the wire's atoms, with the lowest forms relaxed in r²SCAN. The orientation and termination were chosen, and the interface was kept sharp."}, "in_the_perfect_crystal": [{"form": "in place of Ru", "r²SCAN": {"site_without_the_guest": {"neighbours": "12 Ru at a mean 2.67 Å", "Voronoi_volume_A3": 13.5}, "guest_to_neighbours_A": {"Ru": [2.72, 2.72, 2.72, 2.72, 2.72, 2.72, 2.76, 2.76, 2.76, 2.76, 2.76, 2.77]}, "guest_Voronoi_volume_A3": 14.5, "largest_move_of_the_host_A": 0.08, "guest_Bader_charge_e": 0.64, "guest_Hirshfeld_moment_muB": 0.0}, "PBEsol": {"guest_Hirshfeld_moment_muB": 0.0}, "RPBE": {"guest_Hirshfeld_moment_muB": 0.0}}], "at_the_interface": [{"form": "in place of Ru, 1.0 Å from the plane (the roomiest site)", "such_places_per_nm2": 3.95, "r²SCAN": {"site_without_the_guest": {"neighbours": "9 Ru at a mean 2.70 Å, 1 C at a mean 2.71 Å and 3 Si at a mean 2.86 Å", "Voronoi_volume_A3": 14.3}, "guest_to_neighbours_A": {"Ru": [2.67, 2.67, 2.67, 2.77, 2.77, 2.77, 2.81, 2.81, 2.81], "C": [2.82], "Si": [2.95, 2.96, 2.96]}, "guest_Voronoi_volume_A3": 15.3, "largest_move_of_the_host_A": 0.13, "guest_Bader_charge_e": 0.65, "guest_Hirshfeld_moment_muB": 0.0, "segregation_energy_eV": -0.81}, "PBEsol": {"guest_Hirshfeld_moment_muB": 0.0}, "RPBE": {"guest_Hirshfeld_moment_muB": 0.0}}, {"form": "in place of Ru, 1.2 Å from the plane", "such_places_per_nm2": 11.84, "r²SCAN": {"site_without_the_guest": {"neighbours": "1 Si at a mean 2.44 Å and 9 Ru at a mean 2.67 Å", "Voronoi_volume_A3": 14.2}, "guest_to_neighbours_A": {"Si": [2.67, 3.3, 3.3], "Ru": [2.7, 2.7, 2.7, 2.72, 2.73, 2.74, 2.79, 2.8, 2.81], "C": [3.36, 3.37, 3.87, 4.01]}, "guest_Voronoi_volume_A3": 15.6, "largest_move_of_the_host_A": 0.36, "guest_Bader_charge_e": 0.47, "guest_Hirshfeld_moment_muB": 0.0, "segregation_energy_eV": -0.56}}, {"form": "in place of Ru, 3.2 Å from the plane", "such_places_per_nm2": 11.84, "r²SCAN": {"site_without_the_guest": {"neighbours": "12 Ru at a mean 2.66 Å", "Voronoi_volume_A3": 13.4}, "guest_to_neighbours_A": {"Ru": [2.64, 2.67, 2.7, 2.71, 2.73, 2.75, 2.75, 2.77, 2.78, 2.79, 2.79, 2.9]}, "guest_Voronoi_volume_A3": 14.6, "largest_move_of_the_host_A": 0.3, "guest_Bader_charge_e": 0.66, "guest_Hirshfeld_moment_muB": 0.0, "segregation_energy_eV": 0.22}}, {"form": "in place of Ru, 3.2 Å from the plane (the tightest site)", "such_places_per_nm2": 3.95, "r²SCAN": {"site_without_the_guest": {"neighbours": "12 Ru at a mean 2.66 Å", "Voronoi_volume_A3": 13.2}, "guest_to_neighbours_A": {"Ru": [2.67, 2.67, 2.67, 2.69, 2.69, 2.69, 2.73, 2.73, 2.74, 2.76, 2.76, 2.76]}, "guest_Voronoi_volume_A3": 14.1, "largest_move_of_the_host_A": 0.1, "guest_Bader_charge_e": 0.68, "guest_Hirshfeld_moment_muB": 0.0, "segregation_energy_eV": 0.4}}], "lowest_form": {"segregation_energy_eV": {"r²SCAN": -0.81, "PBEsol": -0.77, "RPBE": -0.79}, "agreement": "The methods agree on the sign. In r²SCAN, PBEsol and RPBE the interface binds the guest. They span 0.04 eV, or 5% of the largest."}, "cohesion": {"method": "The cell is parted between its two materials by 13 Å of vacuum, with a dipole correction, and relaxed. The change in the work of separation is the guest's energy on the faces less that in its lowest form at the interface (Rice and Wang's measure), so a positive one strengthens it and a negative one embrittles it. This is ideal brittle parting, with no plasticity, and it matters only as far as the guest gathers there. r²SCAN relaxed 3 of the potential's forms on the faces. The two materials stay joined at the cell's second interface.", "lab_check": "This sort missed its lab check, of the sign of a guest's effect on adhesion. With the guest in the lowest form that counted on either face, r²SCAN (in some cases r²SCAN+rVV10) had the right sign in 12 of 13 cases where it lowers a measured adhesion, and in 6 of 11 where it raises one (3 of 11 before we found values on oxides' faces unsound, and stopped counting them). With the guest kept on the wire's face those were 9 of 13 and 9 of 11. Most of the measurements are loose, and a bare face can be far more reactive than a real one.", "doubts": ["Some of these results are doubtful; see the notes after them."], "with_the_guest_on_the_face_of_the_wire": {"form": "in place of Ru, 0.5 Å beyond the outermost plane of the face of Ru", "r²SCAN": {"site_without_the_guest": {"neighbours": "9 Ru at a mean 2.66 Å"}, "guest_off_that_site_A": 0.47, "guest_to_neighbours_A": {"Ru": [2.81, 2.81, 2.81, 2.81, 2.81, 2.81, 2.99, 2.99, 2.99]}, "largest_move_of_the_host_A": 0.08, "guest_Bader_charge_e": 0.33, "guest_Hirshfeld_moment_muB": 0.0, "change_in_work_function_eV": -0.05, "segregation_energy_eV": -2.47}, "PBEsol": {"guest_Hirshfeld_moment_muB": 0.0}, "RPBE": {"guest_Hirshfeld_moment_muB": 0.0}, "change_in_work_of_separation_eV_per_guest": {"r²SCAN": -1.66, "PBEsol": -1.77, "RPBE": -1.52}, "at_this_coverage": {"r²SCAN": {"J_m2": -0.35, "percent_of_the_clean_work": -8.5}}, "agreement": "The methods agree on the sign. In r²SCAN, PBEsol and RPBE it lowers the work of separation of the interface. They span 0.25 eV, or 14% of the largest."}, "with_the_guest_on_the_face_of_the_other_material": {"form": "added, 2.1 Å beyond the outermost plane of the face of SiC", "r²SCAN": {"guest_to_neighbours_A": {"Si": [2.7, 2.7, 2.7], "C": [2.81]}, "largest_move_of_the_host_A": 0.16, "guest_Bader_charge_e": 0.26, "guest_Hirshfeld_moment_muB": 0.35, "change_in_work_function_eV": -0.25, "segregation_energy_eV": -2.13}, "PBEsol": {"guest_Hirshfeld_moment_muB": 0.26}, "RPBE": {"guest_Hirshfeld_moment_muB": 0.3}, "change_in_work_of_separation_eV_per_guest": {"r²SCAN": -1.32, "PBEsol": -1.68, "RPBE": -1.61}, "at_this_coverage": {"r²SCAN": {"J_m2": -0.28, "percent_of_the_clean_work": -6.8}}, "agreement": "The methods agree on the sign. In r²SCAN, PBEsol and RPBE it lowers the work of this parting, which isn't the easiest. They span 0.36 eV, or 21% of the largest."}, "notes_on_the_results": {"doubts": ["In r²SCAN, PBEsol and RPBE, on the faces, the cell without the guest is magnetic, and the guest can change its moments."]}}, "structure": {"about": "The lowest form at the interface, relaxed in r²SCAN, in Å, from the guest outwards. The interface is normal to z.", "cell": [[8.113, 4.684, 0.0], [-8.113, 4.684, 0.0], [0.0, 0.0, 25.065]], "atoms": "Sn 0.00 0.00 0.00; Ru -1.34 2.30 -0.07; Ru -1.32 -2.31 -0.07; Ru 2.67 0.01 -0.07; Ru -0.01 -1.58 -2.27; Ru -1.37 0.80 -2.27; Ru 1.38 0.79 -2.27; Ru 1.39 -2.44 -0.12; Ru -2.81 0.02 -0.12; Ru 1.42 2.43 -0.12; C 0.00 0.00 2.82; Si -0.94 1.63 2.28; Si 1.88 -0.01 2.28; Si -0.94 -1.63 2.28; Ru -2.68 -1.56 -2.17; Ru 2.69 -1.54 -2.17; Ru -0.01 3.11 -2.17; Si 1.78 3.08 2.22; Si -3.55 -0.01 2.22; Si 1.78 -3.08 2.22; C -2.72 1.56 2.93; C 2.71 1.57 2.93; C 0.01 3.13 2.94; C 0.00 -3.14 2.93; C -2.71 -1.56 2.94; C 2.71 -1.57 2.94; Ru 0.00 0.00 -4.31; Ru 4.07 -2.30 -0.10; Ru 4.07 0.79 -2.17; Ru -4.07 0.79 -2.20; Ru 4.09 2.31 -0.10; Si 0.00 0.00 4.74; Ru 1.37 -2.34 -4.32; Ru -2.71 -0.01 -4.32; Ru 1.35 2.35 -4.32; Ru -1.36 -2.36 -4.31; Ru -1.36 2.36 -4.31; Ru 2.73 0.00 -4.32; Si 4.47 -1.61 2.21; Si 4.48 1.61 2.21; Ru 5.41 0.00 0.00; Ru -5.41 0.00 -0.06; C 0.90 1.55 5.39; C -1.79 0.00 5.39; C 0.90 -1.56 5.39; Si -2.71 1.56 4.79; Si 2.71 1.56 4.79; Si 0.00 3.12 4.79; Si 0.00 -3.13 4.79; Si -2.71 -1.56 4.79; Si 2.71 -1.57 4.79; Ru 5.40 -1.55 -2.17; Ru -5.40 -1.55 -2.20; C 5.41 0.00 2.76; C -5.41 0.00 2.78; Ru -4.05 -2.34 -4.29; Ru 4.05 -2.34 -4.29; Ru 0.00 4.68 -4.29; C -1.81 3.13 5.38; C 3.62 0.00 5.38; C -1.81 -3.14 5.38; Ru 0.00 -1.57 -6.44; Ru -1.36 0.79 -6.44; Ru 1.36 0.78 -6.44; Ru 5.41 0.00 -4.29; Ru -5.41 0.00 -4.30; Ru 6.76 0.77 -2.17; Ru -2.70 -1.56 -6.43; Ru 2.71 -1.56 -6.43; Ru 0.00 3.12 -6.42; Ru -6.76 0.77 -2.20; Si 5.41 0.00 4.72; Si -5.41 0.00 4.73; C -4.51 1.54 5.39; C -4.52 -1.55 5.39; Si 0.90 1.55 7.27; Si -1.79 0.00 7.27; Si 0.90 -1.56 7.27; Si 7.27 -0.01 2.21; Ru 1.35 -3.90 -6.44; Ru -4.06 0.78 -6.45; Ru 4.06 0.78 -6.45; Ru 8.07 -0.01 -0.10; C -0.91 1.58 7.88; C 1.82 0.00 7.88; C -0.91 -1.58 7.88; Si -1.81 3.13 7.27; Si 3.62 0.00 7.27; Si -1.81 -3.13 7.27; Ru 0.00 0.00 -8.55; Ru 5.40 -1.56 -6.44; Ru -5.40 -1.56 -6.44; C 1.79 3.11 7.89; C -3.59 0.00 7.89; C 1.80 -3.11 7.89; Si -4.51 1.55 7.27; Si -4.51 -1.55 7.27; C -7.19 0.00 5.39; Ru -1.35 2.34 -8.58; Ru 2.70 0.00 -8.58; Ru -1.35 -2.34 -8.58; Ru 1.35 -2.34 -8.58; Ru -2.70 0.00 -8.58; Ru 1.35 2.34 -8.58; C 4.50 -1.58 7.88; C 4.50 1.58 7.88; Ru 6.76 0.78 -6.45; Ru -4.05 -2.34 -8.58; Ru 0.00 4.68 -8.58; Ru 4.06 -2.34 -8.58; Si -0.90 1.55 9.78; Si -0.89 -1.55 9.78; Si 1.79 0.00 9.78; Ru -5.41 0.00 -8.57; Ru 5.41 0.00 -8.57; Si -7.20 0.00 7.27; C 0.00 0.00 10.25; Si -3.61 0.00 9.78; Si 1.81 3.13 9.78; Si 1.81 -3.13 9.78; C 7.23 0.00 7.88; Ru 0.00 -1.57 -10.70; Ru -1.36 0.78 -10.70; Ru 1.36 0.79 -10.70; Si 4.51 1.55 9.78; Si 4.52 -1.56 9.78; C -2.70 1.56 10.43; C 2.71 1.56 10.43; C 0.00 -3.12 10.43; C 0.00 3.12 10.46; C -2.70 -1.56 10.46; C 2.70 -1.56 10.46; Ru -2.70 -1.56 -10.69; Ru 0.00 3.12 -10.69; Ru 2.70 -1.56 -10.69; Ru -2.70 3.11 -10.70; Ru -1.34 -3.90 -10.70; Ru 4.05 0.78 -10.70; Ru 2.71 3.11 -10.70; Ru -4.05 0.79 -10.70; Ru 1.34 -3.90 -10.70; C -5.41 0.00 10.25; C 5.41 0.00 10.25; Si 7.20 0.00 9.78; Ru 0.00 0.00 12.34; Ru -1.35 2.33 12.29; Ru 2.70 0.00 12.29; Ru -1.35 -2.34 12.29; Ru 1.36 2.34 12.29; Ru -2.71 0.00 12.29; Ru 1.35 -2.35 12.29; Ru -4.05 2.34 12.29; Ru 4.06 2.33 12.29; Ru -5.41 0.00 12.34; Ru 5.41 0.00 12.34; Ru 8.11 0.00 12.29"}, "run_times": ["relaxations with the learned potential PET-MAD, which propose the guest's sites, 3 runs (96 to 156 atoms): 149 to 364 s each on 16 vCPUs (AMD EPYC, Intel Xeon).", "r²SCAN relaxation, 10 runs (96 to 156 atoms): 79 to 885 s each on 8 vCPUs (AMD EPYC, Intel Xeon).", "r²SCAN single point, with a search for lower electronic states, in the DFT code, 2 runs (96 atoms): 659 to 1,020 s each on 8 vCPUs (AMD EPYC).", "PBEsol stresses of the perfect crystal, for its lattice, in the DFT code (2 atoms): 13 s on 16 vCPUs (AMD EPYC).", "PBEsol single point, with a search for lower electronic states, in the DFT code, 2 runs (96 atoms): 297 to 377 s each on 8 vCPUs (AMD EPYC).", "RPBE stresses of the perfect crystal, for its lattice, in the DFT code (2 atoms): 13 s on 16 vCPUs (AMD EPYC).", "RPBE single point, with a search for lower electronic states, in the DFT code, 2 runs (96 atoms): 325 to 478 s each on 8 vCPUs (AMD EPYC).", "r²SCAN single point, with a search for lower electronic states, in the DFT code, 5 runs (156 atoms): 530 to 1,115 s each on 16 vCPUs (AMD EPYC, AMD EPYC 9755).", "PBEsol single point, with a search for lower electronic states, in the DFT code (156 atoms): 22 s on one H100.", "PBEsol single point, with a search for lower electronic states, in the DFT code (156 atoms): 613 s on 16 vCPUs (Intel Xeon).", "RPBE single point, with a search for lower electronic states, in the DFT code (156 atoms): 35 s on one H100.", "RPBE single point, with a search for lower electronic states, in the DFT code (156 atoms): 522 s on 16 vCPUs (AMD EPYC).", "r²SCAN relaxation (156 atoms): 30 s on one H200.", "r²SCAN relaxation, 4 runs (156 to 157 atoms): 37 to 48 s each on one H100.", "r²SCAN single point, with a search for lower electronic states, in the DFT code (156 atoms): 143 s on one H200.", "r²SCAN single point, with a search for lower electronic states, in the DFT code, 2 runs (156 to 157 atoms): 99 to 148 s each on one H100.", "PBEsol single point, with a search for lower electronic states, in the DFT code, 2 runs (156 to 157 atoms): 539 to 773 s each on 32 vCPUs (AMD EPYC, Intel Xeon 6975P-C).", "PBEsol single point, with a search for lower electronic states, in the DFT code (156 atoms): 67 s on one H200.", "RPBE single point, with a search for lower electronic states, in the DFT code, 2 runs (156 to 157 atoms): 516 to 979 s each on 32 vCPUs (AMD EPYC).", "RPBE single point, with a search for lower electronic states, in the DFT code (156 atoms): 71 s on one H200."]}